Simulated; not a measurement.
{"material": "A free film of α (corundum, R-3c) Al2O3 with (01-12) faces, 8 layers of cations thick, at its crystal's own lattice, with 1 × (O replaced by 2 F) on each face of the cell", "series": ["A free film of α (corundum, R-3c) Al2O3 with (01-12) faces, 8 layers of cations thick, at its crystal's own lattice, with both faces ended alike. What changes is the ending."], "method": "Plane-wave PAW DFT in VASP 6.6.1, with static nuclei and a 600 eV cutoff, on a neutral periodic film of Al16O22F4 with 14 Å of vacuum and a dipole correction. It was cut from the crystal's r²SCAN+rVV10 structure (indexed on a cell of 4.750, 4.750 and 12.963 Å at 90.0°, 90.0° and 120.0°), with a face of 4.750 × 5.118 Å at 90.0°. Energies are on a 3×3 k-mesh. Levels are on a 4×4 one with Γ, which can miss a band's edge, and so are HSE06's energies, as differences from r²SCAN+rVV10's. One-shot HSE06 is HSE06's energy and levels on r²SCAN+rVV10's orbitals, without self-consistency. There is no vibrational energy, substrate or electrode. The learned potential PET-MAD, with an electrostatic term of ours, relaxed 572 arrangements of a face on 2 cuts of the crystal, with the inside held, and then 38 whole films. With its steps, r²SCAN+rVV10 relaxed 4 structures, and this is the lowest that keeps the phase. The others ended +1.35, +1.37 and +1.39 eV from it. No larger cell was searched, and no other phase unless the film fell into it. Every atom was free, with no symmetry. The other functionals' values are single points on that structure and on its crystal's. By our own marks, a film keeps its phase if at most a twentieth of its middle layers' bonds break, as few are new, and as vectors they lie within 0.35 Å of the crystal's on average. A bond that moves by over 1.2 Å counts as broken.", "known_errors": ["We have no measured energy for this sort of ending.", "The crystals' ionisation energies in HSE06, one-shot or self-consistent, against 9 from photoemission on oxides and GaN: 7% off on average (our mark is 10%), and 3 are too large in size; the changes between them are 71% off (mark 50%), and 24 of 27 go the right way. This missed our marks.", "A search with twice the effort, from another seed, found a lower form, by over 0.02 J/m², in 3 of 34 films with an ending or moved ions that keep their phase. The largest gain was 0.09 J/m², or 8% of their mean surface energy.", "The records give the forms so found, but a film with no such start may have missed as much.", "In PBEsol, Quantum ESPRESSO's energies for each area differ from VASP's by 1.1% on average, in 82 of our bare films.", "On average over the 27 of our bare Al2O3 films that had both, one-shot HSE06 differs from self-consistent HSE06 by 0.2% in the energy for each area, +0.06 eV (+0.8%) in the ionisation energy and -0.01 eV (-0.2%) in the gap."], "thickness_at_the_crystal's_density_nm": 1.39, "r²SCAN+rVV10_phase": "Of the 72 bonds that its middle has as cut, it has broken 0, and it has made 0 new. As vectors they lie 0.03 Å from the crystal's. The coordination there is 5.8. So it keeps its phase.", "energies": {"about": "The film's energy over that of its crystal and the gases, for the area of its two faces, so it's their mean. The cell takes up 4 HF and gives off 2 H2O, as free molecules at 0 K.", "surface_energy_J_per_m2": {"r²SCAN+rVV10": 0.362, "r²SCAN": 0.146, "PBEsol": 0.284, "LDA": 0.399, "one-shot HSE06": 0.084, "spread_as_percent_of_the_main_value": 87}, "the_compound's_usual_phase": "α (corundum, R-3c)", "the_film's_energy_over_that_phase's_crystal_and_the_gases_meV_per_cation": {"r²SCAN+rVV10": 68.7, "r²SCAN": 27.7, "PBEsol": 53.9, "LDA": 75.6, "one-shot HSE06": 16.0}, "coverage": "4.11 × (O replaced by 2 F) per nm²", "energy_of_the_change_from_the_bare_film_eV": {"for": "each (O replaced by 2 F)", "r²SCAN+rVV10": -2.769, "r²SCAN": -2.742, "PBEsol": -2.352, "LDA": -2.481, "one-shot HSE06": -2.605, "methods_agree_on_the_sign": "yes"}}, "r²SCAN+rVV10_stress": {"about": "The film's stress beyond its crystal's, as the mean of its two faces. It's positive where a face would shrink, and x is along the cell's first axis.", "surface_stress_N_per_m": {"xx": -0.39, "yy": -0.65, "xy": 0.02}}, "levels_eV": {"the_top's_vacuum_over_the_bottom's": {"r²SCAN+rVV10": 0.0, "r²SCAN": 0.0, "PBEsol": 0.0, "LDA": 0.0}, "about_the_edges": "Against the vacuum beside each face. The film's own edges are its last filled and first empty levels, wherever in the film they lie. The crystal's edges are those of the bulk, placed by the mean potential at the middle layers' cations, so they leave out surface states and confinement.", "the_film's_own_edges": {"r²SCAN+rVV10": {"top": {"ionisation_energy": 9.28, "electron_affinity": 2.6}, "bottom": {"ionisation_energy": 9.28, "electron_affinity": 2.61}, "gap": 6.67}, "one-shot HSE06": {"top": {"ionisation_energy": 10.15, "electron_affinity": 2.44}, "bottom": {"ionisation_energy": 10.15, "electron_affinity": 2.45}, "gap": 7.71}}, "the_crystal's_edges": {"r²SCAN+rVV10": {"top": {"ionisation_energy": 9.45, "electron_affinity": 2.26}, "bottom": {"ionisation_energy": 9.45, "electron_affinity": 2.26}, "gap": 7.19}, "one-shot HSE06": {"top": {"ionisation_energy": 10.26, "electron_affinity": 2.12}, "bottom": {"ionisation_energy": 10.26, "electron_affinity": 2.13}, "gap": 8.14}}, "change_in_the_crystal's_ionisation_energy_from_the_bare_film_as_the_faces'_mean": {"r²SCAN+rVV10": 2.16, "one-shot HSE06": 2.16, "methods_agree_on_the_sign": "yes"}}, "r²SCAN+rVV10_structure": {"about": "Coordinations are Hoppe's effective ones, with their weighted bond lengths. An anion's charge is Bader's, with its hydrogens'. A face's anions are those down to 1.2 Å under its outer layer of cations.", "space_group_within_0.05_A": "P2/c", "its_cut_leaves_two_like_faces": true, "the_crystal": {"coordination": 5.8, "bond_A": 1.899, "bader_charge_e": 2.52, "anions": ["6 O on 4 cations at 1.91 Å, -1.68 e"]}, "layers_of_cations_from_the_top": {"coordination": [3.8, 5.7, 5.8, 5.8, 5.8, 5.8, 5.7, 3.8], "bond_A": [1.743, 1.891, 1.899, 1.9, 1.9, 1.899, 1.891, 1.743], "bader_charge_e": [2.51, 2.52, 2.52, 2.52, 2.52, 2.52, 2.52, 2.51]}, "spacings_between_them_A": [1.974, 1.42, 2.055, 1.42, 2.055, 1.419, 1.974], "their_changes_from_the_crystal's_percent": [-4.1, 0.3, -0.2, 0.3, -0.1, 0.3, -4.1], "each_face's_anions_and_any_foreign_ones_inside": {"top": ["2 F on 1 cation at 1.65 Å, -0.85 e", "2 O on 3 cations at 1.79 Å, -1.65 e"], "bottom": ["2 F on 1 cation at 1.65 Å, -0.85 e", "2 O on 3 cations at 1.79 Å, -1.65 e"]}, "cell_A": [[4.75, 0.0, 0.0], [0.0, 5.118, 0.0], [0.0, 0.0, 28.6]], "fractional_positions": {"F": "0.3657 0.7895 0.7545; 0.1372 0.2896 0.7542; 0.3624 0.3095 0.2458; 0.1337 0.8097 0.2455", "Al": "0.5413 0.6155 0.7154; 0.9599 0.1156 0.7153; 0.4956 0.2615 0.6463; 0.0052 0.7615 0.6463; 0.5025 0.6984 0.5967; 0.9979 0.1984 0.5967; 0.0002 0.8315 0.5249; 0.4997 0.3315 0.5249; 0.0000 0.2670 0.4752; 0.4995 0.7670 0.4752; 0.5018 0.4003 0.4034; 0.9971 0.9003 0.4034; 0.4945 0.8373 0.3537; 0.0042 0.3372 0.3537; 0.5398 0.4832 0.2847; 0.9583 0.9833 0.2847", "O": "0.8575 0.7872 0.7051; 0.6439 0.2872 0.7051; 0.3482 0.6117 0.6594; 0.1526 0.1116 0.6594; 0.6929 0.9826 0.6211; 0.8076 0.4827 0.6211; 0.3457 0.3491 0.5845; 0.1547 0.8490 0.5845; 0.8467 0.1812 0.5372; 0.6532 0.6812 0.5371; 0.1936 0.5493 0.5000; 0.3061 0.0493 0.5000; 0.8465 0.9173 0.4629; 0.6530 0.4174 0.4629; 0.3450 0.7496 0.4156; 0.1540 0.2496 0.4156; 0.6920 0.1160 0.3790; 0.8067 0.6160 0.3790; 0.3471 0.4871 0.3407; 0.1514 0.9870 0.3406; 0.8558 0.3117 0.2950; 0.6421 0.8117 0.2950"}}, "notes_on_the_results": {"doubts": ["It lies on another cut of the crystal than the one that breaks the fewest bonds, on which it ended higher or left its phase. Like films may lie on either cut, and a difference between them can be mainly due to that.", "The bare film that its change counts from lies on another cut of the crystal, so that change includes rearranging the film from one cut to the other."]}, "run_times": ["a crystal's r²SCAN+rVV10 relaxation in VASP, with steps from PET-MAD (10 atoms): 409 s on 8 vCPUs (AMD EPYC).", "a search of the faces with the learned potential PET-MAD, 7 runs (40 to 42 atoms): 78 to 265 s each on 16 vCPUs (AMD EPYC, Intel Xeon).", "a film's r²SCAN+rVV10 relaxation in VASP, with steps from PET-MAD, 5 runs (40 to 42 atoms): 369 to 632 s each on 16 vCPUs (AMD EPYC, Intel Xeon).", "relaxations with the learned potential PET-MAD, 4 runs (40 to 42 atoms): 14 to 28 s each on 8 vCPUs (AMD EPYC).", "a film's single points in VASP, in r²SCAN+rVV10, r²SCAN, PBEsol and the LDA, with Bader's charges by critic2, 2 runs (40 to 42 atoms): 246 to 396 s each on 16 vCPUs (AMD EPYC).", "a film's one-shot HSE06 single point in VASP, after one in r²SCAN+rVV10, 2 runs (40 to 42 atoms): 568 to 819 s each on 16 vCPUs (AMD EPYC, Intel Xeon).", "a crystal's single points in VASP, in r²SCAN+rVV10, r²SCAN, PBEsol and the LDA, with Bader's charges by critic2, 2 runs (10 atoms): 185 to 245 s each on 8 vCPUs (AMD EPYC, Intel Xeon).", "a crystal's one-shot HSE06 single point in VASP, after one in r²SCAN+rVV10 (10 atoms): 186 s on 16 vCPUs (AMD EPYC).", "a crystal's one-shot HSE06 single point in VASP, after one in r²SCAN+rVV10 (10 atoms): 212 s on 8 vCPUs (AMD EPYC).", "a molecule's r²SCAN+rVV10 relaxation in VASP, and its single points in the other functionals, 2 runs (2 to 3 atoms): 457 to 496 s each on 16 vCPUs (AMD EPYC)."]}